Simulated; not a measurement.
{"formula": "C13H8CuN7S", "space_group": "P2_1/m", "property": "relaxed structure and formation energy", "method": {"name": "r²SCAN+rVV10", "program": "dft", "known_error": "On molecular and organic crystals with hydrogen in our tests, none with a Hubbard U, it put 14 formation energies 0.1 eV per atom below their measured enthalpies, and made volumes 5% too small, on average. Its competing phases and elements may have used any of our builds. Put on one zero, their energies agreed within 0.13 meV per atom in nine of ten, but about one magnetic run in fifty ended in another state."}, "notes": ["The hull is built from a list of measured and predicted phases of these elements, in the same method. Most of those were relaxed by a learned potential and then loosely by DFT, which in a few left the potential's cell as it was.", "In our tests the cohesive energies of 22 transition metals missed by 0.4 eV per atom on average, and a compound carries its elements' errors in proportion.", "The formation energy leaves out zero-point energy, which matters with so much hydrogen.", "An organic compound can lie far above the hull and still keep, since its bonds change only over high barriers.", "The groups are judged by their atoms' distances, and leave out bonds to metals.", "A label such as C1 counts that element's sites, in the structure's order.", "The formation energy is relative to fcc Cu, graphite, N₂ molecules, H₂ molecules and orthorhombic S₈.", "Our list of phases has no other structure of this formula, so none was compared.", "r²SCAN+rVV10 puts Cu's and Ag's filled d levels too high, so such a compound's gap is typically 0.6 to 1.1 eV too narrow, and can close."], "caution": "Some of these results are doubtful; see the notes after them.", "values": {"formation_energy_eV_per_atom": 0.147, "energy_above_hull_meV_per_atom": 315, "cohesive_energy_eV_per_atom": 5.18, "band_gap_eV": 0.47, "gap_is_direct": false, "least_direct_gap_eV": 0.49, "density_g_per_cm3": 1.89, "volume_Å3_per_atom": 10.47, "magnetic_order": "none", "covalent_groups_of_non_metals_per_formula_unit": {"CNS": 1, "C12H8N6": 1}, "dimensions_of_bonding": 2, "is_polar": false, "nearest_neighbours_Å": {"C–H": 1.08, "C–N": 1.17, "N–N": 1.31, "C–C": 1.38, "C–S": 1.64, "Cu–N": 1.9}, "neighbours": {"Cu": "3 N (1 at 1.90 and 2 at 2.02 Å) and 1 S at 2.25 Å [CuN₃S tetrahedron, angles 97 to 114°]", "C1": "1 N at 1.17 Å and 1 S at 1.64 Å (N–C–S 178°)", "C2": "2 N at 1.35 Å and 1 C at 1.46 Å", "C3": "3 C (1 at 1.39, 1 at 1.40 and 1 at 1.46 Å)", "C4 and C6": "1 H at 1.08 to 1.09 Å, 1 N at 1.34 Å and 1 C at 1.38 Å (N–C–C 123°)", "C5 and C7": "1 H at 1.08 Å and 2 C at 1.38 to 1.40 Å (C–C–C 119°)", "N1": "1 C at 1.17 Å and 1 Cu at 1.90 Å (C–N–Cu 173°)", "N2": "2 C at 1.34 Å (118° apart) and 1 Cu at 2.02 Å", "N3 and N4": "1 N at 1.31 Å and 1 C at 1.35 Å (N–N–C 118°)", "H1, H2, H3 and H4": "1 C at 1.08 to 1.09 Å", "S": "1 C at 1.64 Å and 1 Cu at 2.25 Å (C–S–Cu 105°)"}, "lowest_mixture_of_other_formulas": [{"formula": "C3H6N6", "space_group": "P2_1/c", "share_of_atoms": 0.542, "formation_energy_eV_per_atom": -0.23}, {"formula": "C", "share_of_atoms": 0.325}, {"formula": "NH3", "space_group": "P2_13", "share_of_atoms": 0.067, "formation_energy_eV_per_atom": -0.365, "structure_is_from": "the Materials Project"}, {"formula": "CuS", "space_group": "R-3m", "share_of_atoms": 0.067, "formation_energy_eV_per_atom": -0.291, "structure_is_from": "our own calculations"}], "energy_above_that_mixture_meV_per_atom": 315}, "structure": {"cell": {"a": 5.85, "b": 17.302, "c": 6.442, "beta": 105.61}, "sites": [["Cu", "2e", 0.0247, 0.25, 0.4538], ["C", "2e", 0.5755, 0.25, 0.6147], ["C", "4f", 0.0094, 0.038, 0.6731], ["C", "4f", 0.0179, 0.0801, 0.8719], ["C", "4f", 0.1751, 0.6512, 0.906], ["C", "4f", 0.189, 0.6111, 0.094], ["C", "4f", 0.2269, 0.1298, 0.2184], ["C", "4f", 0.2293, 0.0887, 0.0347], ["N", "2e", 0.7376, 0.25, 0.5397], ["N", "4f", 0.029, 0.1622, 0.2479], ["N", "4f", 0.2008, 0.534, 0.4771], ["N", "4f", 0.2107, 0.0047, 0.6534], ["H", "4f", 0.3324, 0.6767, 0.8758], ["H", "4f", 0.3579, 0.6039, 0.2126], ["H", "4f", 0.3879, 0.1372, 0.348], ["H", "4f", 0.3928, 0.0631, 0.02], ["S", "2e", 0.3566, 0.25, 0.7287]], "relaxed_in": "r²SCAN+rVV10", "before_relaxation": {"source": "a measured one from the Crystallography Open Database", "space_group": "P2_1/m", "cell": {"a": 5.864, "b": 18.51, "c": 6.399, "beta": 104.42}, "sites": [["Cu", "2e", 0.0089, 0.25, 0.442], ["C", "2e", 0.5503, 0.25, 0.5953], ["C", "4f", 0.0051, 0.037, 0.6698], ["C", "4f", 0.0081, 0.0799, 0.8652], ["C", "4f", 0.1834, 0.6543, 0.9284], ["C", "4f", 0.1942, 0.6131, 0.1092], ["C", "4f", 0.2064, 0.13, 0.2042], ["C", "4f", 0.2118, 0.0876, 0.0286], ["N", "2e", 0.7068, 0.25, 0.5169], ["N", "4f", 0.0137, 0.1647, 0.2265], ["N", "4f", 0.1994, 0.5343, 0.4828], ["N", "4f", 0.2033, 0.0042, 0.6575], ["H", "4f", 0.3211, 0.6761, 0.9129], ["H", "4f", 0.3357, 0.6077, 0.2129], ["H", "4f", 0.3441, 0.1346, 0.3131], ["H", "4f", 0.35, 0.0646, 0.0198], ["S", "2e", 0.3343, 0.25, 0.7181]]}}, "measured": ["Measured at 250 K: a = 5.864 Å, b = 18.510 Å, c = 6.399 Å and β = 104.42° (Wu et al., Acta Crystallographica E, 2010; COD 2225106). The relaxed volume is 6.6% smaller. In the measured cell, the relaxed fractional coordinates put every atom but H within 0.21 Å of its measured place, and every H within 0.30 Å. A measured place of H is often rough, above all where it was found with X-rays, which hardly see H and put it too near the atom that it is bonded to. One C atom's nearest N in the measured crystal lies at 1.15 Å, and in the relaxed one those two lie 1.17 Å apart. Either the calculation or the measurement may be at fault, since published coordinates are often much less sure than the cell."], "notes_on_the_results": {"notes": ["DFT reaches this structure both by itself and after a learned potential has taken the relaxation's first steps. No distortion of lower symmetry was looked for, except any that an order of spins or orbitals brings, so the crystal may be unstable against one.", "With a gap as narrow as this crystal's, r²SCAN+rVV10 can put the wrong valley lowest, as it does in Ge.", "Its volume ends 7% smaller and its cell's b ends 7% shorter than in the measured structure from which it began. The calculation leaves out thermal and zero-point expansion.", "The strongest bonds, judged by their lengths, form layers, and the shortest contact between those is H–H at 2.57 Å. Between atoms other than H it is C–C at 3.13 Å.", "The CuS in the mixture lies 8 meV per atom below a measured form, which is in space group P6_3/mmc (COD 9009723).", "No moments survive from a start with parallel spins.", "The band gap is indirect, from the zone-boundary point k = (0.5, 0.5, −0.5) to the zone-boundary point k = (0, 0, 0.5). The least direct gap lies at the zone-boundary point k = (0.5, 0, −0.5). Here k is in the reciprocal axes of the conventional cell."]}, "run_times": {"relaxation_and_ground_state": ["The learned potential PET-MAD, first guess at the structure, which DFT may not use (60 atoms): 46 s on 4 vCPUs (AMD EPYC).", "r²SCAN+rVV10 single point, 4 runs (60 atoms): from 19 s (16 k-points, spin-polarised) to 28 s (80 k-points) on 16 vCPUs (AMD EPYC), summing to 95 s.", "r²SCAN+rVV10 relaxation, 5 runs (60 atoms): from 17 s (30 k-points, 2 steps) to 74 s (80 k-points, 2 steps) on 16 vCPUs (AMD EPYC), summing to 3.6 min.", "r²SCAN+rVV10 single point with band energies, 2 runs (60 atoms, 40 k-points): 27 s (bands at 36 k-points) and 44 s (bands at 109 k-points) on 16 vCPUs (AMD EPYC).", "Together these used 1.7 vCPU-hours."]}}